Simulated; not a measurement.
{"formula": "CaCuF5", "space_group": "C2/c", "property": "magnetic ground state among collinear orders", "method": {"name": "r²SCAN", "program": "dft", "known_error": "On insulators without a U in our tests, it told rightly whether a magnet has a net moment or is an antiferromagnet in 124 of 135, missed measured ordered moments by 0.4 μB on average, and gave an order to 9 of 22 that really have none. Its competing phases and elements may have used any of our builds. Put on one zero, their energies agreed within 0.13 meV per atom in nine of ten, but about one magnetic run in fifty ended in another state."}, "notes": ["The moments are spins alone, and a site's is that within a sphere whose radius is about 0.4 of its atom's shortest bond.", "A label such as F2 counts that element's sites, in the structure's order."], "caution": "Some of these results are doubtful; see the notes after them.", "structure": {"cell": {"a": 8.902, "b": 6.374, "c": 7.491, "beta": 114.99}, "sites": [["Ca", "4e", 0, 0.454, 0.25], ["Cu", "4a", 0, 0, 0], ["F", "4e", 0, 0.0663, 0.25], ["F", "8f", 0.0132, 0.293, 0.9747], ["F", "8f", 0.2278, 0.0221, 0.6173]], "relaxed_in": "r²SCAN", "starting_structure": "a calculated one from the Materials Project"}, "values": {"magnetic_order": "antiferromagnetic", "kind_of_order_is_decided_in_this_method": true, "net_moment_μB_per_formula_unit": 0.0, "site_moments_μB": {"Cu": [1.19, -1.19], "F2": [0.11, -0.11], "F3": [0.12, -0.12]}, "list_of_orders": [{"order": "the ground state's order (spins opposed in all of the Cu–Cu pairs at 3.74 Å, half at 5.48 Å and all at 6.40 Å)", "energy_meV_per_magnetic_atom": -94}, {"order": "spins opposed in all of the Cu–Cu pairs at 3.74 Å, half at 5.48 Å and none at 6.40 Å", "energy_meV_per_magnetic_atom": -92}, {"order": "spins opposed in half of the Cu–Cu pairs at 3.74 Å, 1/4 at 5.48 Å and none at 6.40 Å", "energy_meV_per_magnetic_atom": -49}, {"order": "spins opposed in half of the Cu–Cu pairs at 3.74 Å, 3/4 at 5.48 Å and none at 6.40 Å", "energy_meV_per_magnetic_atom": -49}, {"order": "parallel spins", "energy_meV_per_magnetic_atom": 0}]}, "ground_state": {"method": "r²SCAN", "program": "dft", "energy_above_hull_meV_per_atom": 9}, "notes_on_the_results": {"notes": ["By their coarse meshes of k-points, the list's energies can be several meV off.", "Spins are opposed in all of the Cu–Cu pairs at 3.75 Å. The spins form alternating (1 1 −2) layers, 3.2 Å apart. The pairs that F bridges at over 140° are Cu–F–Cu at 3.75 Å (155°), all opposed.", "This is the lowest state found from nine collinear starts. The list's distances and energies, per Cu, are from rougher runs with fewer k-points, on the structure relaxed from parallel spins. With the two compared states relaxed and with the full k-points, this state lies 104 meV per Cu below parallel spins. The list leaves out further states, from −4.6 up.", "Without a U, the gap in r²SCAN of a compound with moments on an open d shell can be several times too narrow."]}}